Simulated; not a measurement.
{"formula": "Y2Co7", "space_group": "R-3m", "property": "a calculation that gave no result", "of": {"calculation": "the Raman spectrum"}, "method": {"name": "the Raman spectrum, for the crystal as relaxed in r²SCAN", "program": "dft"}, "notes": ["The remaining notes are on the crystal's structure and ground state.", "r²SCAN puts the magnetic metals Cr, Fe and Co too low in energy beside many of their compounds, so one that has been made can seem unstable, most of all where that element is among its competing phases.", "r²SCAN can give a metal moments that are too large, or that the real one lacks, and can choose the wrong order."], "structure": {"cell": {"a": 5.018, "c": 35.619}, "sites": [["Y", "6c", 0, 0, 0.3504], ["Y", "6c", 0, 0, 0.4481], ["Co", "3a", 0, 0, 0], ["Co", "6c", 0, 0, 0.1145], ["Co", "6c", 0, 0, 0.2234], ["Co", "9d", 0.5, 0, 0.5], ["Co", "18h", 0.1615, 0.8385, 0.9416]], "relaxed_in": "r²SCAN", "starting_structure": "a calculated one from the Materials Project"}, "ground_state": {"method": "r²SCAN", "program": "dft", "energy_above_hull_meV_per_atom": 35, "magnetic_order": "ferromagnetic"}, "notes_on_the_results": {"notes": ["The electrons, or their response, did not reach self-consistency."]}, "run_times": {"this_calculation": ["r²SCAN finite-difference Γ-point phonons with their ground state, with its SCF unconverged, 2 runs (18 atoms, 432 k-points, spin-polarised): 23 min to 2.9 h each on 16 vCPUs."]}}